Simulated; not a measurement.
{"formula": "CuAl3As2Se2", "space_group": "P-4m2", "property": "infrared spectrum", "method": {"name": "r²SCAN, from the harmonic vibrations at Γ and the Born charges", "program": "dft", "known_error": "In our tests of r²SCAN on 200 measured infrared and Raman lines of 41 crystals, half of the frequencies were within 1.6% and nine in ten within 7%, soft ones worst, but no intensity was compared with a measurement."}, "notes": ["By symmetry, the optical modes are 3A1, seen in Raman spectra alone; and 4B2 + 7E, seen in both Raman and infrared spectra.", "The lines are at their harmonic, transverse frequencies. Stability away from Γ wasn't calculated. Intensities are areas, averaged over directions and for a mole of the formula as it's written. A relative one has the largest as 100, and is null where symmetry forbids the line. Brackets give the direction of the field that is absorbed. Only the main shares of the kinetic energy are given. A line with no motion named may still stretch bonds.", "The remaining notes are on the crystal's structure and ground state.", "r²SCAN puts Cu's and Ag's filled d levels too high, so such a compound's gap is typically 0.6 to 1.1 eV too narrow, and can close."], "values": {"infrared_active_lines": 11, "strongest_line_cm-1": 354, "its_intensity_km_per_mol": 1134, "total_intensity_km_per_mol": 2306, "highest_polar_longitudinal_frequency_cm-1": 405, "lines": [{"frequency_cm-1": 61, "symmetry": "E (⊥ c)", "relative_intensity": 0, "raman_active": true, "kinetic_energy": "Cu 43%, Se 33%, As 15%"}, {"frequency_cm-1": 83, "symmetry": "E (⊥ c)", "relative_intensity": 0, "raman_active": true, "kinetic_energy": "As 44%, Se 28%, Al 27%"}, {"frequency_cm-1": 102, "symmetry": "E (⊥ c)", "relative_intensity": 0, "raman_active": true, "kinetic_energy": "As 51%, Al 27%, Se 21%"}, {"frequency_cm-1": 122, "symmetry": "B2 (∥ c)", "relative_intensity": 0, "raman_active": true, "kinetic_energy": "Cu 62%, As 29%"}, {"frequency_cm-1": 135, "symmetry": "A1", "relative_intensity": null, "raman_active": true, "kinetic_energy": "Se 60%, As 25%"}, {"frequency_cm-1": 178, "symmetry": "B2 (∥ c)", "relative_intensity": 3, "raman_active": true, "kinetic_energy": "Se 56%, Cu 24%, As 16%", "motion": "stretches Cu–Se"}, {"frequency_cm-1": 184, "symmetry": "E (⊥ c)", "relative_intensity": 4, "raman_active": true, "kinetic_energy": "Se 57%, Cu 41%", "motion": "stretches Cu–Se"}, {"frequency_cm-1": 212, "symmetry": "A1", "relative_intensity": null, "raman_active": true, "kinetic_energy": "As 66%, Se 33%"}, {"frequency_cm-1": 311, "symmetry": "E (⊥ c)", "relative_intensity": 37, "raman_active": true, "kinetic_energy": "Al 74%, Se 26%", "motion": "stretches Al–Se"}, {"frequency_cm-1": 338, "symmetry": "E (⊥ c)", "relative_intensity": 0, "raman_active": true, "kinetic_energy": "Al 73%, As 27%"}, {"frequency_cm-1": 354, "symmetry": "E (⊥ c)", "relative_intensity": 100, "raman_active": true, "kinetic_energy": "Al 73%, As 27%"}, {"frequency_cm-1": 373, "symmetry": "B2 (∥ c)", "relative_intensity": 58, "raman_active": true, "kinetic_energy": "Al 78%, As 19%"}, {"frequency_cm-1": 402, "symmetry": "B2 (∥ c)", "relative_intensity": 0, "raman_active": true, "kinetic_energy": "Al 94%"}, {"frequency_cm-1": 404, "symmetry": "A1", "relative_intensity": null, "raman_active": true, "kinetic_energy": "Al 84%", "motion": "stretches Al–Se"}]}, "structure": {"cell": {"a": 3.973, "c": 11.272}, "sites": [["Cu", "1a", 0, 0, 0], ["Al", "1d", 0, 0, 0.5], ["Al", "2f", 0.5, 0.5, 0.247], ["As", "2g", 0, 0.5, 0.3728], ["Se", "2g", 0, 0.5, 0.8779]], "relaxed_in": "r²SCAN", "starting_structure": "a calculated one, made by putting other elements into a structure from the Materials Project or the Crystallography Open Database and relaxing it with the learned potential PET-OMat"}, "ground_state": {"method": "r²SCAN", "program": "dft", "energy_above_hull_meV_per_atom": 10, "magnetic_order": "none"}, "notes_on_the_results": {"notes": ["The Born charges, as means over directions and each element's atoms, are 0.85 for Cu, 2.27 for Al, −2.06 for As and −1.77 for Se."]}, "run_times": {"this_property": ["r²SCAN DFPT Γ-point phonons, permittivity and Born charges with their ground state (8 atoms, 128 k-points, 128-point k-mesh for the field's response in a reduced basis): 6.2 min on 4 vCPUs (AMD EPYC 9R45)."]}}